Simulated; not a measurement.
{"material": "amorphous Zr₄₁Ca₂₇Hf₂₃Cu₉", "nominal_atomic_percent": {"Ca": 27.0, "Cu": 9.0, "Hf": 23.0, "Zr": 41.0}, "how_its_cells_were_made": "The learned potential PET-MAD-S 1.6 cooled 6 melts of about 100 atoms (starting temperature 2400 to 2700 K) at 27 to 30 K/ps, with its pressure corrected to DFT's, to 45% of their starting temperature, and then to 300 K in a few ps. VASP, in r²SCAN at one k-point, without spin, then relaxed each glass's atoms and volume at 0 K. So fast a quench leaves more disorder than a real glass has, and the composition may really crystallise or unmix.", "caution": "Some of these results are doubtful; see the notes after them.", "cell": "Number 5 of 6. One cell's values scatter about the glass's.", "atoms_in_the_cell": {"Ca": 27, "Cu": 8, "Hf": 23, "Zr": 41}, "structure": {"method": "A learned potential's quench, relaxed in r²SCAN by VASP.", "cubic_cell_side_angstrom": 13.8, "positions_angstrom": {"Ca": [[8.73, 9.6, 7.78], [4.65, 8.25, 13.04], [8.42, 0.46, 12.99], [1.09, 3.1, 7.91], [9.47, 11.59, 10.97], [10.44, 11.44, 0.92], [6.01, 1.15, 5.63], [0.79, 0.75, 2.39], [10.24, 10.01, 4.71], [6.81, 13.07, 8.98], [2.06, 1.22, 5.33], [4.7, 0.21, 2.28], [12.57, 12.3, 3.35], [2.83, 11.26, 1.27], [6.78, 11.09, 0.24], [2.41, 11.27, 4.84], [4.63, 2.38, 8.59], [5.08, 1.28, 11.96], [2.84, 12.83, 8.04], [9.94, 13.15, 6.79], [4.07, 11.71, 11.44], [4.74, 8.94, 2.98], [8.09, 8.53, 2.34], [6.96, 9.01, 10.59], [8.42, 13.73, 2.96], [5.12, 4.92, 12.06], [6.33, 11.2, 5.27]], "Cu": [[1.92, 4.14, 5.32], [8.9, 1.76, 5.19], [7.45, 2.01, 10.18], [13.03, 0.55, 5.71], [1.8, 8.79, 3.37], [2.57, 0.02, 13.52], [7.34, 7.91, 13.47], [3.66, 4.79, 9.48]], "Hf": [[2.82, 8.88, 10.07], [10.06, 4.13, 5.43], [7.49, 5.49, 0.86], [11.53, 0.9, 0.7], [13.64, 9.87, 1.3], [8.16, 3.53, 12.29], [10.06, 1.26, 9.95], [11.61, 6.78, 4.87], [7.51, 3.55, 3.64], [11.51, 2.2, 7.22], [13.63, 6.53, 2.66], [12.02, 10.63, 8.98], [8.57, 6.69, 5.03], [6.21, 7.72, 6.38], [0.16, 12.55, 13.5], [1.32, 9.75, 12.62], [6.98, 4.58, 9.46], [13.44, 9.2, 4.62], [0.19, 1.88, 13.22], [13.12, 11.79, 6.42], [6.08, 2.95, 1.06], [10.08, 4.24, 9.85], [0.6, 6.65, 5.81]], "Zr": [[8.43, 6.25, 11.46], [9.03, 6.33, 7.95], [12.83, 2.36, 10.06], [2.86, 6.38, 3.81], [11.33, 1.71, 3.8], [13.0, 3.94, 4.93], [13.18, 5.25, 10.75], [12.3, 3.81, 1.72], [5.87, 6.03, 3.78], [12.98, 7.48, 13.11], [12.3, 13.7, 11.59], [3.96, 5.31, 6.56], [11.33, 3.09, 12.37], [13.02, 13.56, 8.64], [2.01, 6.47, 11.55], [12.27, 10.37, 12.25], [2.98, 2.58, 0.43], [10.44, 5.63, 13.66], [4.93, 7.01, 8.96], [8.54, 2.63, 7.68], [1.04, 9.71, 7.68], [9.96, 5.53, 2.78], [10.8, 7.63, 10.27], [0.83, 11.5, 10.3], [12.11, 8.28, 7.34], [1.52, 0.46, 10.98], [4.77, 9.97, 8.09], [2.02, 3.44, 11.18], [11.31, 8.18, 1.9], [3.97, 5.27, 1.3], [1.94, 7.71, 0.9], [3.26, 8.17, 6.36], [12.14, 5.24, 7.61], [0.88, 4.84, 13.7], [13.65, 8.32, 10.07], [6.83, 4.69, 6.36], [4.28, 3.51, 3.75], [1.67, 6.4, 8.56], [9.84, 8.58, 13.02], [1.41, 3.92, 2.72], [9.29, 2.95, 1.43]]}}, "density": {"method": "The volume that VASP's r²SCAN gave after the learned potential's quench.", "known_error": "Against 31 measured amorphous metals it was 3% high on average, and its root-mean-square error in a change was 9%.", "g_per_cm3": 5.96}, "resistivity": {"method": "Calculated by the Kubo–Greenwood formula, in r²SCAN without spin, by our plane-wave PAW DFT code, at 500 eV on a shifted 3×3×3 mesh. The formula's delta function is broadened to a half-width of 0.1 eV at 1/e of its height. The conductivity is averaged over the axes. The structure is VASP's relaxed one, with no thermal motion, so the temperature enters only by the Fermi function. Spin–orbit coupling, localisation beyond the cell, and a real sample's impurities, voids and surfaces are left out.", "known_error": "It narrowly missed our bar on 93 measured amorphous metals with under 40% of Mn, Fe and Co. It was about 10% low on average, and the root-mean-square error of the logarithm was 26% (32% among films), against 53% for one constant. By a split made afterwards, the 71 that are based on transition metals give 21% against 28%, with 83% of clearly different pairs in the right order, where our bar is 85%. All ten that measure over 300 µΩ cm came out at 0.4 to 0.7 of that. Only one of the 93 held nitrogen, and none was a boride or phosphide of an early transition metal.", "at_300_k_microohm_cm": 202.0, "at_other_broadenings_microohm_cm": {"0.05 eV": 204.0, "0.2 eV": 194.0, "0.4 eV": 182.0}, "notes_on_the_results": {"cautions": ["The ten checked alloys that were calculated at over 200 µΩ cm came out at 0.5 to 1.4 of their measured values, and mostly too low."]}}, "density_of_states": {"method": "Our sums over the same levels, in r²SCAN without spin, by our plane-wave PAW DFT code, each broadened by exp(−x²/s²) with s = 0.15 eV, and counting both spins.", "known_error": "It wasn't checked against measurements. A measured Sommerfeld coefficient is larger than the bare one, by the electrons' coupling to vibrations and spins.", "at_the_fermi_level_per_ev_and_atom": 1.0}, "notes_on_the_results": {"caution": ["Some or all of this alloy's cells have partly unmixed, into domains about as wide as a cell. So the values can depend on the cell's size, and needn't be a uniform glass's."]}, "run_times": ["r²SCAN ground state and Kubo–Greenwood sums in our DFT code (99 atoms): 770 s on 16 vCPUs (AMD EPYC)."]}